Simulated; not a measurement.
{"formula": "Cu2HgSiSe2S2", "space_group": "Fmm2", "property": "point defect", "of": {"defect": "interstitial H"}, "method": {"name": "r²SCAN supercell at one k-point, searched from several starting structures in PBEsol, corrected for its size, and set against HSE06's band edges", "program": "VASP 6.6.1, with our DFT code for the band edges and the permittivity, and pydefect 0.10.1 for the correction", "known_error": "Hydrogen's levels were 0.07 eV from measured ones on average in eight semiconductors; formation energies were 0.5 eV off for Schottky and Frenkel pairs, nearly all in halides, and a like calculation of neutral oxygen vacancies was 0.8 eV off."}, "notes": ["H₂ is taken as no richer than at 1000 K and 1 bar, and all else is at 0 K. Steam and hydrogen's other gaseous compounds are counted only as solids at 0 K, so in a crystal that hydrogen reduces easily the true formation energy is higher.", "Only its likeliest places were calculated, so a lower one may have been missed. Only the nearest neighbours are listed, so longer bonds may be left out.", "The remaining notes are on the crystal's structure and ground state.", "r²SCAN puts Cu's and Ag's filled d levels too high, so such a compound's gap is typically 0.6 to 1.1 eV too narrow, and can close."], "caution": "Some of these results are doubtful; see the notes after them.", "values": {"host_band_gap_eV": 1.32, "stable_charges": [1, -1], "transition_levels": [{"charges": "+1/-1", "above_valence_band_eV": 1.09, "below_conduction_band_eV": 0.23}], "formation_energy_with_fermi_level_at_valence_band_top_eV": {"+1": 0.7, "-1": 2.87}, "formation_energy_with_fermi_level_in_mid_gap_eV": 1.36, "growth_for_these_energies": {"favours_the_defect": "most", "chemical_potentials_from_elements_at_0_K_eV": {"H": -0.71}, "in_equilibrium_with": ["H₂ gas at 1000 K and 1 bar"]}}, "structure": {"cell": {"a": 7.92, "b": 7.962, "c": 10.574}, "sites": [["Cu", "8b", 0.25, 0.25, 0], ["Hg", "4a", 0, 0, 0.2376], ["Si", "4a", 0, 0, 0.7272], ["Se", "8c", 0, 0.2195, 0.8681], ["S", "8d", 0.2167, 0, 0.6043]], "relaxed_in": "r²SCAN", "starting_structure": "a calculated one from the Open Quantum Materials Database"}, "ground_state": {"method": "r²SCAN", "program": "our DFT code", "energy_above_hull_meV_per_atom": 23, "magnetic_order": "none"}, "notes_on_the_results": {"notes": ["Charges from +1 to −1 were calculated, in a supercell of 48 atoms whose images lie 10.3 Å apart. There, at one mean-value k-point, away from Γ, VASP relaxed twelve defect structures with PBEsol, and then, with r²SCAN, the best at each charge that the defect held. A relaxation stops, often at its first step in the second functional, once it is predicted to gain under 4 meV more in the first or 8 meV in the second, and that gain is counted. One that runs out of steps may have up to 50 meV left. The size correction (after Kumagai and Oba) uses a static permittivity of 10.9 to 17.2 by axis, from our DFT code's perturbation theory with r²SCAN. That functional gives this crystal a direct gap of only 0.53 eV, so the permittivity is a rough one, from a coarse k-mesh that avoids the points of high symmetry.", "Aligned by the mean electrostatic potential, HSE06's valence-band top lies 0.66 eV below r²SCAN's, and its conduction-band bottom 0.12 eV above r²SCAN's, whose gap is 0.54 eV with the supercell's settings. These values leave out spin–orbit coupling, which hardly changes the ground state's gap. Unless it is said below, a deep level stays put while those edges move, so its depth changes by that edge's shift.", "The level (+1/−1) takes more than one electron at once (negative U), and there the charge 0 lies 0.22 eV higher by a hydrogen-like estimate.", "At a charge of +1, it has 1 S at 1.39 Å, and one Cu atom has moved 0.8 Å away from it. At a charge of −1, it has 1 Si at 1.47 Å."]}, "run_times": {"this_property": ["Our DFT code, r²SCAN single point (8 atoms, 4×4×4 k-mesh): 5 s on 4 vCPUs (AMD EPYC).", "Our DFT code, HSE06 single point with band energies (8 atoms, 5×5×5 k-mesh, bands at 2 k-points): 83 s on 16 vCPUs (AMD EPYC).", "Our DFT code, r²SCAN single point with band energies (8 atoms, 5×5×5 k-mesh, bands at 4 k-points): 11 s on 4 vCPUs (AMD EPYC).", "Our DFT code, r²SCAN DFPT permittivity and Born charges with their ground state (8 atoms, 4×4×4 k-mesh): 7.1 min on 4 vCPUs (AMD EPYC).", "Our DFT code, r²SCAN DFPT Γ-point phonons with their ground state (8 atoms, 4×4×4 k-mesh): 27 s on 16 vCPUs (AMD EPYC).", "pydefect, finite-size charge corrections, 12 runs: 2 to 4 s each on 4 vCPUs (AMD EPYC), summing to 29 s.", "Its runs, timed or not, include those on the perfect crystal, and any on an element, but not those behind its hull of competing phases."]}}